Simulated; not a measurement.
{"formula": "Hf2Au", "space_group": "I4/mmm", "property": "a structure, formation energy and energy above competing phases from up to four learned potentials", "method": {"name": "a look by learned potentials, starting from the crystal as relaxed in r²SCAN", "program": "UPET 0.3.1; MACE 0.3.16; ASE 3.30", "run_in": "the learned potential PET-MAD", "as_run": ["Learned potentials relaxed the crystal again, with its symmetry kept, so the structure and all values here come from their relaxations and not from DFT's. They give no moments and no gap. This is PET-MAD's structure."], "in_general": "Up to four learned potentials, and not DFT, relax the crystal, its elements and its likeliest competing phases: PET-MAD 1.6 and PET-OMATPES, which learned r²SCAN, and PET-OMat and MACE-MPA-0, which learned PBE. The first that suits it gives the values. None has dispersion or tells magnetic orders apart. For nine in ten dense, nonmagnetic crystals, volume was within 1% of r²SCAN's, and energy above competing phases within 25 meV per atom. ASE relaxes each structure, and our own scripts compare their energies. A gas is taken as a solid, with a fixed correction to r²SCAN's gas in the potentials that learned that functional."}, "notes": ["potential | learned from | space group | volume (Å³ per atom) | formation energy (eV per atom) | height above the lowest mixture (meV per atom)", "Fixed settings of the potentials' relaxations of a crystal and its competing phases, unless a run says otherwise: BFGS moves the atoms and the cell together, in steps of up to 0.15 Å, until the forces are under 0.003 eV/Å or ten energies in a row lie within 0.04 meV per atom. It stops after 300 steps, or fewer in a cell of over 20 atoms, and has then settled only if its energy moved by under 2 meV per atom in the last fifth of those steps."], "structure": {"cell": {"a": 3.228, "c": 11.683}, "sites": [["Hf", "4e", 0, 0, 0.338], ["Au", "2a", 0, 0, 0]], "relaxed_in": "r²SCAN", "starting_structure": "a measured one from the Crystallography Open Database"}, "values": {"volume_in_a_learned_potential_at_its_own_relaxed_structure_in_Å³_per_atom": 20.25, "formation_energy_in_a_learned_potential_at_its_own_relaxed_structures_in_eV_per_atom": -0.448, "energy_above_competing_phases_in_a_learned_potential_at_its_own_relaxed_structures_in_meV_per_atom": -57}, "notes_on_the_results": {"notes": ["Learned potentials relaxed the crystal again, with its symmetry kept, so the structure and all values here come from their relaxations and not from DFT's. They give no moments and no gap. This is PET-MAD's structure.", "Relaxed Hf₂Au: space group I4/mmm, 3 atoms in the primitive cell, 20.25 Å³ per atom, 15.15 g/cm³", "{\"group\": \"I4/mmm\", \"cell\": {\"a\": 3.233, \"c\": 11.622}, \"sites\": [[\"Hf\", \"4e\", 0, 0, 0.3373], [\"Au\", \"2a\", 0, 0, 0]]}", "Neighbours: Hf has 4 Au at 2.97 Å and 9 Hf (4 at 3.06, 4 at 3.23 and 1 at 3.78 Å). Au has 8 Hf at 2.97 Å and 4 Au at 3.23 Å [cuboctahedron].", "PET-MAD | r²SCAN | I4/mmm | 20.25 | −0.448 | −57", "PET-OMATPES | r²SCAN | I4/mmm | 20.17 | −0.469 | −54", "PET-OMat | PBE | I4/mmm | 20.55 | −0.450 | −54", "MACE-MPA-0 | PBE | I4/mmm | 20.33 | −0.432 | −49", "Each potential's energies are on its own scale. It relaxed the elements too, and the listed phases that were likeliest to compete: 3 compounds of other formulas. In PET-MAD the energy above these competing phases is −57 meV per atom, which is the height above the mixture.", "In each potential, the lowest mixture is 89% Hf₅Au₃ (from Alexandria, space group P4/mmm) and 11% elemental Hf (space group P6_3/mmc), by atoms.", "Relaxing the crystal took 6 steps in PET-MAD, 9 steps in PET-OMATPES (from PET-MAD's result), 7 steps in PET-OMat and 8 steps in MACE-MPA-0."]}, "run_times": {"this_calculation": ["The learned potentials MACE-MPA-0, PET-MAD, PET-OMat and PET-OMATPES, relaxation in each, 8 runs: from 14 s (3 atoms) to 31 s (2 atoms) on 4 vCPUs, summing to 3.1 min."]}}